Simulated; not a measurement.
{"formula": "Ti4Nb2Mn", "space_group": "C2/m", "property": "magnetic ground state among collinear orders", "method": {"name": "r²SCAN", "program": "dft", "known_error": "On metals with no moment on V to Ni or in an f shell in our tests, it told rightly whether a magnet has a net moment or is an antiferromagnet in 4 of 7, gave moments to 7 of 18 that have no magnetic order, and made weak magnets' moments several times too large. Its competing phases and elements may have used any of our builds. Put on one zero, their energies agreed within 0.13 meV per atom in nine of ten, but about one magnetic run in fifty ended in another state."}, "notes": ["The moments are spins alone, and a site's is that within a sphere whose radius is about 0.4 of its atom's shortest bond.", "A label such as Ti1 counts that element's sites, in the structure's order."], "caution": "Some of these results are doubtful; see the notes after them.", "values": {"magnetic_order": "antiferromagnetic", "kind_of_order_is_decided_in_this_method": true, "net_moment_μB_per_formula_unit": 0.0, "site_moments_μB": {"Ti1": [0.42, -0.42], "Ti2": [0.05, -0.05], "Mn": [0.06, -0.06]}, "list_of_orders": [{"order": "the ground state's order (spins opposed in half of the Ti1–Ti1 pairs at 2.80 Å and none at 4.30 Å)", "energy_meV_per_magnetic_atom": -2.7}, {"order": "no moments", "energy_meV_per_magnetic_atom": 0}]}, "structure": {"cell": {"a": 10.273, "b": 3.074, "c": 7.341, "beta": 98.87}, "sites": [["Ti", "4i", 0.1369, 0, 0.4469], ["Ti", "4i", 0.3037, 0, 0.8654], ["Nb", "4i", 0.4302, 0, 0.2566], ["Mn", "2a", 0, 0, 0]], "relaxed_in": "r²SCAN", "starting_structure": "a calculated one from the Alexandria database"}, "ground_state": {"method": "r²SCAN", "program": "dft", "energy_above_hull_meV_per_atom": 68}, "notes_on_the_results": {"notes": ["By their coarse meshes of k-points, the list's energies can be several meV off.", "Spins are opposed in half of the Ti1–Ti1 pairs at 2.79 Å and in all at 3.03 Å. The spins form (1 1 −1) layers 1.1 to 1.7 Å apart, two up and two down. DFT often gives a metal weak moments that the real one lacks, so this one's may not be real.", "This is the lowest state found from 12 collinear starts. The list's distances and energies, per magnetic atom, are from rougher runs with fewer k-points, on the structure relaxed from parallel spins. With the two compared states relaxed and with the full k-points, this state lies 4.3 meV per magnetic atom below parallel spins. The atoms that count as magnetic here are half of the Ti.", "In its magnetic order, a distortion strains the crystal by up to 0.5%, which is averaged out in the structure that is given."]}}